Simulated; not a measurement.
{"material": "amorphous Ge₂₄Si₁₀Se₄₁Te₂₅", "nominal_atomic_percent": {"Ge": 24.0, "Se": 41.0, "Si": 10.0, "Te": 25.0}, "how_its_cells_were_made": "A learned potential (a NEP) cooled 6 melts of about 100 atoms (starting temperature 1200 K) at 0.7 K/ps, under 0.3 GPa, and another, PET-MAD, annealed them. VASP, in r²SCAN+rVV10 without spin, then relaxed each glass's atoms and volume at 0 K. The melts were cooled under a load, which was chosen to bring six trial glasses near their measured densities. So fast a quench leaves more disorder than a real glass has, and the composition may really crystallise or unmix.", "cell": "Number 3 of 6. One cell's values scatter about the glass's.", "atoms_in_the_cell": {"Ge": 24, "Se": 41, "Si": 10, "Te": 25}, "structure": {"method": "A learned potential's quench, last relaxed in r²SCAN+rVV10 by our DFT code.", "cubic_cell_side_angstrom": 14.637, "positions_angstrom": {"Ge": [[14.19, 9.93, 3.29], [4.21, 12.77, 13.66], [13.13, 13.55, 13.43], [3.87, 1.6, 12.27], [12.96, 5.94, 9.63], [4.33, 8.84, 12.4], [9.45, 5.13, 11.53], [9.32, 12.88, 4.83], [4.47, 7.04, 6.36], [7.93, 14.19, 3.19], [6.18, 4.18, 7.24], [6.58, 13.58, 0.12], [2.39, 1.49, 14.32], [0.82, 3.2, 10.81], [10.72, 2.29, 6.03], [9.79, 4.5, 8.23], [1.65, 9.85, 0.3], [9.31, 12.55, 12.63], [12.73, 11.72, 10.38], [11.69, 9.99, 13.5], [1.95, 1.02, 5.11], [7.08, 14.44, 11.27], [1.14, 8.08, 8.2], [8.2, 5.6, 0.31]], "Se": [[14.57, 4.13, 12.82], [3.7, 6.39, 2.56], [6.12, 12.67, 2.57], [14.37, 10.97, 1.12], [11.42, 6.3, 3.62], [12.96, 1.12, 0.02], [0.01, 12.25, 9.05], [13.65, 10.48, 12.23], [4.58, 2.22, 6.77], [0.54, 7.75, 3.29], [4.39, 14.03, 11.44], [8.21, 5.57, 9.57], [5.93, 13.34, 6.67], [11.64, 6.13, 11.65], [1.45, 7.54, 14.29], [7.71, 6.22, 12.75], [3.61, 14.22, 4.24], [14.27, 4.04, 8.93], [6.89, 1.48, 4.11], [2.28, 3.31, 4.48], [5.25, 8.18, 14.47], [14.61, 0.66, 3.82], [3.23, 10.24, 2.0], [6.95, 1.4, 9.32], [8.64, 3.8, 6.27], [8.71, 7.58, 1.55], [2.67, 9.84, 8.75], [3.91, 2.14, 1.44], [14.51, 7.64, 10.2], [5.97, 7.9, 8.01], [7.71, 12.57, 9.7], [5.74, 5.47, 5.17], [13.47, 3.95, 5.48], [10.34, 4.57, 0.42], [10.73, 2.39, 3.54], [13.88, 3.96, 2.01], [6.05, 2.42, 13.0], [6.61, 4.38, 1.56], [3.74, 7.04, 10.98], [3.62, 4.94, 13.68], [5.7, 10.03, 10.88]], "Si": [[3.49, 6.79, 0.34], [5.31, 0.55, 5.48], [2.74, 8.38, 3.23], [0.1, 1.96, 13.55], [0.14, 2.95, 3.85], [12.21, 4.13, 3.59], [5.09, 3.53, 0.1], [4.47, 8.64, 9.52], [7.43, 14.19, 8.16], [10.76, 6.6, 1.44]], "Te": [[9.57, 2.56, 11.83], [13.87, 9.22, 6.76], [10.98, 12.2, 0.17], [7.75, 10.64, 2.41], [11.76, 12.68, 3.96], [8.22, 10.62, 5.26], [13.81, 14.36, 7.82], [0.49, 0.67, 11.4], [3.38, 3.3, 10.33], [4.02, 9.25, 5.16], [11.04, 2.55, 9.52], [11.14, 9.99, 9.29], [9.75, 14.37, 6.97], [8.93, 0.27, 0.93], [2.34, 5.91, 7.34], [9.7, 9.92, 11.67], [7.29, 11.08, 14.02], [12.56, 7.86, 0.21], [1.98, 13.67, 0.22], [11.51, 13.85, 11.15], [2.49, 10.75, 12.64], [0.53, 11.18, 5.37], [11.6, 9.91, 3.76], [11.55, 6.28, 7.47], [1.61, 0.96, 7.71]]}}, "density": {"method": "The volume that VASP's r²SCAN+rVV10 gave after the learned potential's quench.", "known_error": "It was about 4% under the measured density in 32 chalcogenide glasses and films.", "g_per_cm3": 4.48}, "thermal_conductivity": {"method": "Calculated by the harmonic theory of Allen and Feldman, in r²SCAN+rVV10 without spin, by our plane-wave PAW DFT code. That relaxed the cell's atoms again at its volume, to 0.003 eV/Å, and found its force constants by perturbation theory, at 300 eV and Γ. They were interpolated to 4×4×4 wavevectors, with the long-ranged forces of the Born charges. A mode's diffusivity sums its couplings to the others by the heat flux, and we gave that sum's delta function a Gaussian's standard deviation of 0.39 meV, which is four spacings of the lower half of the modes. The modes have Bose–Einstein statistics, and the structure is frozen at every temperature. Anharmonicity, the long free paths of sound waves, any electrons' heat and a film's interfaces are left out.", "known_error": "It usually reads low, and it failed its check on changes. For about 35 chalcogenide glasses and films at room temperature, it gave a median of about 0.75 of the measured value, and 0.6 to 1.15 for eight in ten. Most bulk selenides read about 0.7, as did Ge₂Sb₂Te₅, the best-measured film, while one laboratory's films and two Te-rich glasses mostly read high. It followed the changes among bulk Ge–Ga–Se glasses, but among like tellurides it did worse than assuming none. Other temperatures are unchecked, and many such glasses soften or crystallise below 600 K.", "at_300_k_w_per_m_k": 0.137, "along_x_y_and_z_at_300_k_w_per_m_k": [0.153, 0.108, 0.15], "by_temperature_w_per_m_k": {"100 K": 0.126, "150 K": 0.132, "200 K": 0.135, "250 K": 0.136, "300 K": 0.137, "400 K": 0.138, "500 K": 0.139, "600 K": 0.139}}, "dielectric_response": {"method": "Perturbation theory in r²SCAN+rVV10 by our DFT code, on one shifted k-point, with the ions' part from the harmonic modes at Γ. One soft mode can dominate that part in a cell.", "known_error": "These weren't checked against measurements, and defect levels in a quenched cell's gap can inflate them. In 99 chalcogenide cells the electronic constant was a median 6% above that of a method in VASP, and the static one 9%. In this cell, the program warned that the k-points may be too few for this response.", "electronic_dielectric_constant": 8.22, "static_dielectric_constant": 11.5, "mean_born_charges_e": {"Ge": 2.16, "Se": -1.42, "Si": 2.44, "Te": -0.71}}, "run_times": ["r²SCAN+rVV10 relaxation, perturbation theory with a field and Allen–Feldman sums in our DFT code (100 atoms): 985 s on 16 vCPUs (AMD EPYC)."]}